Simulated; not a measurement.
{"formula": "Ba2As6O11", "space_group": "P1", "property": "effective masses", "method": {"name": "r²SCAN without spin–orbit coupling or phonons, as the bare bands' conductivity masses, averaged over each edge's carriers at 300 K", "program": "The DFT code and BoltzTraP2 26.3.1"}, "notes": ["A carrier's mass is the harmonic mean over directions.", "The distance to the next band is the least at one k-point, among the states within 0.1 eV of the edge.", "Values are capped at 50 mₑ. A heavier mass is only rough, and the interpolation's noise can make it far too light.", "Coordinates of k are in the reciprocal axes of the conventional cell.", "The remaining notes are on the crystal's structure and ground state.", "The gap in r²SCAN is typically 20 to 30% too narrow, by our tests."], "caution": "Some of these results are doubtful; see the notes after them.", "structure": {"cell": {"a": 5.278, "b": 7.129, "c": 9.105, "alpha": 71.04, "beta": 86.42, "gamma": 82.83}, "sites": [["Ba", "1a", 0, 0, 0], ["Ba", "1a", 0.4692, 0.6168, 0.8624], ["As", "1a", 0.0404, 0.897, 0.5439], ["As", "1a", 0.4887, 0.7026, 0.3467], ["As", "1a", 0.499, 0.1804, 0.2658], ["As", "1a", 0.507, 0.166, 0.7059], ["As", "1a", 0.969, 0.4379, 0.1805], ["As", "1a", 0.9818, 0.4286, 0.6164], ["O", "1a", 0.1142, 0.9579, 0.7], ["O", "1a", 0.2365, 0.71, 0.2395], ["O", "1a", 0.2379, 0.2655, 0.1332], ["O", "1a", 0.2361, 0.3325, 0.7545], ["O", "1a", 0.3532, 0.7672, 0.5164], ["O", "1a", 0.5249, 0.9853, 0.881], ["O", "1a", 0.597, 0.9484, 0.2354], ["O", "1a", 0.7231, 0.3052, 0.1222], ["O", "1a", 0.7378, 0.3207, 0.753], ["O", "1a", 0.9052, 0.6612, 0.6535], ["O", "1a", 0.964, 0.62, 0.0066]], "relaxed_in": "r²SCAN", "starting_structure": "a calculated one from the Alexandria database"}, "values": {"electron_mass_mₑ": 4.0, "electron_masses_by_direction_mₑ": {"at 17° from [1−10]": 1.7, "at 15° from a": 7.3, "normal to the ab plane": "over 50"}, "electron_density_of_states_mass_mₑ": 6.8, "effective_density_of_conduction_states_at_300_K_per_cm3": 4.4e+20, "conduction_bottom_at": "Γ", "distance_to_the_next_conduction_band_eV": 0.22, "hole_mass_mₑ": 5.3, "hole_masses_by_direction_mₑ": {"at 13° from b": 3.3, "at 18° from the normal to the bc plane": 4.9, "at 15° from the normal to the ab plane": 19}, "hole_density_of_states_mass_mₑ": 4.9, "effective_density_of_valence_states_at_300_K_per_cm3": 2.7e+20, "valence_top_at": "zone-boundary point k = (0.5, 0, 0)", "distance_to_the_next_valence_band_eV": 0.22}, "ground_state": {"method": "r²SCAN", "program": "dft", "energy_above_hull_meV_per_atom": 0, "magnetic_order": "none"}, "notes_on_the_results": {"notes": ["Electrons, whose edge lies at Γ: 1.69 mₑ at 17° from [1−10], 7.28 at 15° from a and 83 normal to the ab plane, with a harmonic mean of 4.04. Their density-of-states mass, with all bands and valleys, is 6.75 mₑ. At the edge's own wavevector, the next band lies 0.28 eV higher. Among the states within 0.1 eV of the edge, that vertical distance falls to about 0.22 eV."], "on_the_method": {"known_error": "We have no test on bands as narrow as its electrons' and holes', whose masses depend strongly on the functional, and whose real carriers often hop as small polarons."}}, "run_times": {"this_property": ["r²SCAN single point with band energies, 5 runs (19 atoms, 36 k-points): from 27 s (bands at 82 k-points) to 42 s (bands at 320 k-points) on 16 vCPUs (AMD EPYC), summing to 3.1 min.", "r²SCAN single point with band energies (19 atoms, 36 k-points, bands at 1 k-point): 26 s on 4 vCPUs (AMD EPYC).", "BoltzTraP2, band interpolation and Boltzmann transport (19 atoms, 6 bands, 605 irreducible k-points): 6 s on 4 vCPUs (Intel Xeon).", "Together these used 51 vCPU-minutes."]}}